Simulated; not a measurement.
{"formula": "Y4GaGe3", "space_group": "Pmm2", "property": "Bader charges", "method": {"name": "r²SCAN, with Bader's analysis of the density", "program": "our DFT code", "known_error": "In our tests on over 100 crystals, our DFT code's and VASP's mean charges of an element differed by 0.01 e in the median, and by about 0.3 e at most, in perchlorates, where our DFT code's match a calculation with all the electrons."}, "notes": ["Sites are numbered by element in the order of the structure's list, and are given only where an element's atoms differ by 0.05 e or more.", "A Bader charge is not an oxidation state: in a salt it's usually smaller, and in an alloy it also counts how the atoms share the space.", "Our own script averages the atoms' charges, and gives any maximum of the density on a bond between two like atoms of a non-metal or metalloid to those atoms.", "Electrons between the atoms, as in an electride, count as an atom's unless the density has a maximum there."], "values": {"mean_charges_e": {"Y": 1.54, "Ga": -1.36, "Ge": -1.6}, "charges_of_unlike_sites_e": {"Ge1": -1.54, "Ge2": -1.72, "Ge3": -1.54}, "mean_basin_volumes_Å3": {"Y": 17.3, "Ga": 27.4, "Ge": 29.1}}, "structure": {"cell": {"a": 3.962, "b": 4.316, "c": 10.753}, "sites": [["Y", "1a", 0, 0, 0], ["Y", "1b", 0, 0.5, 0.4989], ["Y", "1c", 0.5, 0, 0.2765], ["Y", "1d", 0.5, 0.5, 0.777], ["Ga", "1a", 0, 0, 0.7169], ["Ge", "1b", 0, 0.5, 0.2231], ["Ge", "1c", 0.5, 0, 0.5582], ["Ge", "1d", 0.5, 0.5, 0.0551]], "relaxed_in": "r²SCAN", "starting_structure": "a calculated one, made by putting other elements into a structure from the Materials Project or the Crystallography Open Database and relaxing it with the learned potential PET-OMat"}, "ground_state": {"method": "r²SCAN", "program": "our DFT code", "energy_above_hull_meV_per_atom": 10, "magnetic_order": "none"}, "run_times": {"this_property": ["Our DFT code, r²SCAN single point with Bader charges (8 atoms, 486 k-points): 43 s on 4 vCPUs (AMD EPYC)."]}}